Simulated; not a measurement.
{"formula": "SiAsTe3", "space_group": "R-3", "property": "point defect", "of": {"defect": "Br on Te's site"}, "method": {"name": "HSE06 supercell at one k-point, with the atoms held where r²SCAN+rVV10 left them after a search in PBEsol, and corrected for its size", "program": "VASP 6.6.1, with our DFT code for the band gap and the permittivities, and pydefect 0.10.1 for the correction", "known_error": "Twenty donors' levels were 0.13 eV from measured ones on average, but the eight deeper than 0.1 eV were 0.3 off and the worst 1.2."}, "notes": ["Charges from +1 to −3 were calculated, in a supercell of 50 atoms whose images lie 10.7 Å apart. There, at one mean-value k-point, away from Γ, VASP relaxed 20 defect structures with PBEsol, and then, with r²SCAN+rVV10, the best at each charge that the defect held. A relaxation stops, often at its first step in the second functional, once it is predicted to gain under 4 meV more in the first or 8 meV in the second, and that gain is counted. One that runs out of steps may have up to 50 meV left. The size correction (after Kumagai and Oba) uses a static permittivity of 12 to 66 by axis.", "Only the nearest neighbours are listed, so longer bonds may be left out.", "The remaining notes are on the crystal's structure and ground state.", "Without spin–orbit coupling, a narrow gap in r²SCAN+rVV10 of a compound of Sb, Te, Hg or Tl can be too wide as well as too narrow.", "With spin–orbit coupling a gap in r²SCAN+rVV10 is usually too narrow, so it needn't be nearer the real one than the gap without."], "caution": "Some of these results are doubtful; see the notes after them.", "values": {"host_band_gap_eV": 1.03, "stable_charges": null, "transition_levels": [{"charges": "+1/-3", "above_valence_band_eV": null, "below_conduction_band_eV": null}]}, "structure": {"cell": {"a": 6.964, "c": 21.235}, "sites": [["Si", "6c", 0, 0, 0.0537], ["As", "6c", 0, 0, 0.3317], ["Te", "18f", 0.0026, 0.3488, 0.9127]], "relaxed_in": "r²SCAN+rVV10", "starting_structure": "a guess, made by putting other elements into another crystal's structure, and relaxing or resizing it with learned potentials"}, "ground_state": {"method": "r²SCAN+rVV10", "program": "our DFT code", "energy_above_hull_meV_per_atom": 2, "magnetic_order": "none"}, "notes_on_the_results": {"notes": ["VASP then ran HSE06 on five of the defect's structures and on the perfect cell, with the atoms held. Those are the states that were stable in r²SCAN or might become so, and the hybrid hasn't tested any other charge. The valence-band top is the perfect cell's highest level, moved by r²SCAN's step from its k-point to the true top, and the gap of 1.0 eV is HSE06's by our DFT code. These values leave out spin–orbit coupling, which narrows the ground state's gap by 0.11 eV.", "As the Fermi level rises through the gap, the defect's charge seems to go from +1 to −3. (+1/−3) isn't settled: at a charge of −2, its hole might trap itself in so polar a crystal, and no distortion that would trap it was calculated. Whatever that state's energy, the charges −1 and −3 cross 0.35 eV above the valence-band top and 0.68 eV below the conduction-band bottom. The charge of +1 may not be stable at all, since the state at a charge of −2 may lie lower.", "Counting from the valence-band top, the study from r²SCAN+rVV10's energies, in the same gap, has (+1/−3) unsettled at 0.53 eV.", "At a charge of +1, it has 1 Si at 2.29 Å, where Te had 1 Si at 2.52 Å and 2 As at 2.90 to 2.97 Å (of which 2 As are now 3.36 to 3.43 Å away), and lies 0.4 Å off the site. At a charge of −3, it has 1 As at 2.56 Å, where Te had 1 Si at 2.52 Å and 2 As at 2.90 to 2.97 Å (of which 1 Si is now 3.32 Å away and 1 As is now 3.59 Å away), and lies 1.2 Å off the site, and one As atom has moved 1.8 Å towards the defect's site.", "At a charge of −1 and −3 at least one starting structure didn't settle, or rearranged the whole cell, and is left out.", "These further numbers aren't settled. By HSE06's own states, at +1, 0, −1 and −3, (+1/−3) lies 0.48 eV below the conduction-band bottom."]}, "run_times": {"this_property": ["Our DFT code, r²SCAN single point, 2 runs (10 atoms): 8 s (50 k-points) and 16 s (162 k-points) on 4 vCPUs (AMD EPYC).", "Our DFT code, r²SCAN single point with band energies, 2 runs (10 atoms, 98 k-points): 9 s (bands at 89 k-points) and 10 s (bands at 67 k-points) on 16 vCPUs (AMD EPYC).", "Our DFT code, r²SCAN single point with band energies, 3 runs (10 atoms): from 6 s (81 k-points, bands at 4 k-points) to 18 s (98 k-points, bands at 45 k-points) on 4 vCPUs (AMD EPYC), summing to 37 s.", "Our DFT code, HSE06 single point with band energies (10 atoms, 4×4×4 k-mesh, bands at 2 k-points): 3.4 min on 16 vCPUs (Intel Xeon).", "Our DFT code, r²SCAN DFPT Γ-point phonons, permittivity and Born charges with their ground state (10 atoms, 98 k-points, further k-points of its own for the field's response): 1.9 min on 16 vCPUs (AMD EPYC).", "pydefect, finite-size charge corrections, 30 runs: 2 to 5 s each on 4 vCPUs (AMD EPYC), summing to 96 s.", "Its runs, timed or not, include those on the perfect crystal, and the semilocal search for the defect's structures."]}}